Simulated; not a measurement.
{"material": "amorphous Hf₇₆Al₁₈La₆ oxynitride with 24% N", "nominal_atomic_percent": {"Al": 6.72, "Hf": 28.37, "La": 2.24, "N": 15.04, "O": 47.63}, "how_its_cells_were_made": "The learned potential PET-MAD-S 1.6 cooled 6 melts of about 100 atoms (starting temperature 4400 to 4500 K) at 96 to 99 K/ps, with its pressure corrected to DFT's, to 45% of their starting temperature, and then to 300 K in a few ps. VASP, in r²SCAN+rVV10 without spin, then relaxed each glass's atoms and volume at 0 K. Springs kept the hot anions from pairing. So fast a quench leaves more disorder than a real glass has, and the composition may really crystallise or unmix.", "cell": "Number 1 of 6. One cell's values scatter about the glass's.", "atoms_in_the_cell": {"Al": 7, "Hf": 28, "La": 2, "N": 15, "O": 47}, "structure": {"method": "A learned potential's quench, last relaxed in r²SCAN+rVV10 by our DFT code.", "cubic_cell_side_angstrom": 10.895, "positions_angstrom": {"Al": [[4.88, 2.64, 7.76], [1.24, 5.89, 3.07], [1.86, 0.38, 3.92], [7.69, 2.73, 9.66], [2.58, 2.14, 9.7], [0.11, 7.85, 0.72], [2.53, 6.71, 10.22]], "Hf": [[4.27, 7.81, 7.5], [9.98, 9.25, 3.61], [3.17, 10.83, 6.97], [6.32, 4.83, 5.89], [8.84, 10.34, 10.36], [10.02, 6.44, 5.01], [10.16, 9.76, 6.96], [0.37, 1.5, 1.16], [8.38, 1.66, 5.13], [0.67, 2.55, 5.59], [9.2, 4.38, 7.12], [3.84, 3.81, 4.26], [4.43, 0.89, 1.62], [2.58, 9.15, 1.66], [7.57, 7.7, 6.67], [6.15, 8.99, 0.75], [7.16, 6.74, 3.56], [2.11, 8.4, 5.26], [6.7, 10.66, 8.02], [7.82, 0.58, 2.23], [9.57, 5.25, 1.92], [8.51, 7.26, 9.56], [10.46, 1.73, 8.49], [4.27, 6.35, 2.37], [4.91, 9.18, 3.88], [6.35, 3.54, 1.96], [1.59, 9.87, 9.31], [10.7, 4.33, 10.18]], "La": [[2.19, 5.0, 7.45], [5.67, 5.29, 9.78]], "N": [[1.27, 9.39, 7.15], [3.89, 9.44, 5.72], [9.41, 0.92, 0.8], [3.23, 10.67, 2.93], [3.26, 8.01, 3.37], [8.58, 8.93, 8.17], [8.13, 5.98, 8.08], [9.28, 3.42, 9.0], [5.83, 7.7, 2.35], [0.48, 3.22, 7.46], [9.48, 8.41, 5.52], [8.04, 5.88, 5.34], [5.42, 5.17, 4.01], [3.77, 6.5, 8.95], [9.0, 0.09, 3.83]], "O": [[2.07, 3.91, 5.25], [4.68, 3.49, 6.19], [4.27, 9.83, 0.64], [10.67, 5.01, 3.57], [3.48, 3.23, 8.66], [3.36, 1.87, 0.31], [5.71, 6.37, 6.96], [8.01, 9.62, 1.3], [10.54, 10.61, 9.04], [0.89, 1.61, 3.12], [6.04, 8.86, 7.52], [6.78, 10.18, 10.04], [0.48, 8.97, 2.03], [9.5, 5.86, 10.82], [2.06, 0.87, 8.58], [6.76, 7.39, 10.47], [3.3, 7.15, 0.83], [9.76, 8.51, 10.64], [1.44, 10.79, 0.35], [5.05, 4.87, 1.12], [0.84, 2.46, 10.17], [6.29, 1.63, 1.12], [10.71, 5.72, 6.68], [4.54, 2.55, 2.93], [7.55, 3.29, 6.39], [6.22, 3.15, 8.74], [10.2, 0.92, 6.56], [7.49, 0.34, 6.33], [7.71, 5.03, 2.48], [2.24, 1.1, 5.52], [4.93, 0.88, 7.62], [1.36, 5.45, 9.74], [2.76, 5.05, 3.0], [2.9, 6.9, 6.29], [5.96, 10.46, 2.62], [7.41, 2.3, 3.45], [1.46, 8.15, 10.45], [8.24, 1.08, 9.01], [0.55, 6.34, 1.51], [3.48, 9.48, 8.59], [7.36, 3.73, 0.19], [9.74, 3.19, 5.22], [6.51, 8.21, 4.88], [10.49, 3.61, 1.16], [0.8, 9.94, 4.46], [9.1, 7.26, 2.98], [0.87, 7.17, 4.22]]}}, "density": {"method": "The volume that VASP's r²SCAN+rVV10 gave after the learned potential's quench.", "known_error": "It was 4% from the measured density (root mean square) in 45 oxide glasses and dense films.", "g_per_cm3": 8.25}, "thermal_conductivity": {"method": "Calculated by the harmonic theory of Allen and Feldman, in r²SCAN+rVV10 without spin, by our plane-wave PAW DFT code. That relaxed the cell's atoms again at its volume, to 0.003 eV/Å, and found its force constants by perturbation theory, at 500 eV and Γ. They were interpolated to 4×4×4 wavevectors, with the long-ranged forces of the Born charges. A mode's diffusivity sums its couplings to the others by the heat flux, and we gave that sum's delta function a Gaussian's standard deviation of 1.2 meV, which is four spacings of the lower half of the modes. The modes have Bose–Einstein statistics, and the structure is frozen at every temperature. Anharmonicity, the long free paths of sound waves, any electrons' heat and a film's interfaces are left out.", "known_error": "It usually reads low, and it failed its check on films. For about 55 bulk oxide glasses at room temperature, it gave a median 0.8 of the measured value, and 0.65 to 1.1 for eight in ten. About a quarter of those were measured as diffusivities, which we multiplied by our own heat capacities. For 19 oxide and nitride films the median was 0.8 too, but that range was 0.5 to 1.6, and it predicted the changes between one laboratory's films no better than assuming none. In–Zn and In–Ga–Zn oxides read 0.45 to 0.75, and no oxide of Hf or Zr could be checked. Other temperatures are nearly unchecked, and the cold values can be much lower still, as Si₃N₄'s was at 100 K.", "at_300_k_w_per_m_k": 0.736, "along_x_y_and_z_at_300_k_w_per_m_k": [0.752, 0.735, 0.721], "by_temperature_w_per_m_k": {"100 K": 0.374, "150 K": 0.505, "200 K": 0.605, "250 K": 0.681, "300 K": 0.736, "400 K": 0.807, "500 K": 0.847, "600 K": 0.871}}, "dielectric_response": {"method": "Perturbation theory in r²SCAN+rVV10 by our DFT code, on a shifted 2×2×2 mesh, with the ions' part from the harmonic modes at Γ. One soft mode can dominate that part in a cell.", "known_error": "These weren't themselves checked against measurements. In 356 oxide cells both constants were a median 2% above those of a method in VASP, whose static constant erred by about 25% against measured oxides. That one was 1.6 to 1.8 times too high for five of nine films with much La or Zr, and only 0.4 to 0.6 of the four highest measured constants, those of Nb₂O₅, SrTa₂O₆, LaLuO₃ and a bismuth borate.", "electronic_dielectric_constant": 4.62, "static_dielectric_constant": 18.0, "mean_born_charges_e": {"Al": 3.02, "Hf": 4.73, "La": 4.18, "N": -3.04, "O": -2.47}}, "run_times": ["r²SCAN+rVV10 relaxation, perturbation theory with a field and Allen–Feldman sums in our DFT code (99 atoms): 766 s on 16 vCPUs (AMD EPYC)."]}